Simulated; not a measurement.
{"formula": "WN", "space_group": "P-6m2", "property": "dilute substitutional solute", "of": {"solute": "F", "on_the_site_of": "N"}, "method": {"name": "r²SCAN supercell, relaxed in a fixed cell and corrected for its strain", "program": "dft", "known_error": "In pure non-magnetic metals, plain r²SCAN missed 22 measured heats of solution by 0.13 eV on average and up to 0.5, 32 changes of volume by 0.6 Å³ and up to 3.8, with transition metals' the worst, and 18 bindings with a vacancy by 0.07 eV and up to 0.2, and all three heats at saturation were 0.3 to 0.7 eV too high; no compound was checked."}, "notes": ["One atom of F took the place of one of N in a supercell of 64 atoms that repeats every 9.5 Å, and the atoms were relaxed in the fixed cell.", "No site between the atoms was calculated. Each relaxation kept its starting symmetry, so a lower form with less would have been missed. Zero-point motion and the entropy of vibrations are left out.", "The values leave out spin–orbit coupling.", "The remaining notes are on the crystal's structure and ground state.", "A real form can lie above another if it is made at high pressure or temperature. DFT can also misrank two forms, as r²SCAN puts rutile above anatase, and hcp Co above bcc."], "values": {"replaces": "N", "heat_of_solution_from_its_element_eV": -0.25, "chemical_potential_of_the_replaced_atom_for_that_heat_from_its_element_eV": -0.94, "heat_of_solution_at_saturation_eV": 3.13, "change_of_volume_Å3_per_solute_atom": 5.8}, "structure": {"cell": {"a": 2.852, "c": 2.891}, "sites": [["W", "1a", 0, 0, 0], ["N", "1d", "1/3", "2/3", 0.5]], "relaxed_in": "r²SCAN", "starting_structure": "a calculated one from the Materials Project"}, "ground_state": {"method": "r²SCAN", "program": "dft", "energy_above_hull_meV_per_atom": 326, "magnetic_order": "none"}, "notes_on_the_results": {"notes": ["Its heat of solution on N is −0.25 eV, counted from F₂ molecules, so dissolving it gives off heat. By these energies the host can't form from its gas at 1000 K and 1 bar, so that is in the growth that needs the least of it, with a chemical potential, counted from the element at 0 K, of −0.94 eV for N, in equilibrium with elemental W. At saturation the heat on N is 3.13 eV, with chemical potentials, counted from the elements at 0 K, of −3.37 eV for F and −0.94 eV for N, in equilibrium with elemental W and solid WF₆ from the Materials Project. The higher that is, the less dissolves there. The other elements' sites weren't calculated, and may be cheaper. The host lies 313 meV per atom above its competing phases, which set the chemical potentials. Its own atoms' are on average that much higher, and one element's may be several times that, which would shift the heats.", "Relaxing moves the nearest atoms: 6 W by 0.12 to 0.22 Å outwards. By the cell's stress and the host's bulk modulus, each atom of F would swell the crystal by 5.8 Å³, or 57% of a mean atom's volume. For the fixed cell's strain, 0.04 eV has been taken off its energy there. No moment was put on the solute.", "The remaining notes are on the crystal's structure and ground state.", "The crystal lies 326 meV per atom above another structure of this formula, one from OQMD in space group Pm-3m."]}, "run_times": {"this_property": ["Choice of a supercell: 3 s on 16 vCPUs (AMD EPYC).", "r²SCAN single point, 3 runs (2 atoms, 6,912 k-points): 20 to 26 s each on 4 vCPUs (AMD EPYC), summing to 67 s.", "r²SCAN single point, 2 runs (64 atoms): 46 s (3×3×3 k-mesh, spin-polarised) and 2.1 min (6×6×6 k-mesh) on 16 vCPUs (AMD EPYC).", "r²SCAN relaxation in a fixed cell, 2 runs (64 atoms, 3×3×3 k-mesh): 46 s (5 steps) and 70 s (11 steps) on 16 vCPUs (AMD EPYC).", "Together these used 82 vCPU-minutes.", "Its runs, timed or not, include those on the perfect crystal, but not any shared ones behind its elements' energies and its competing phases."]}}